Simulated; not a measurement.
{"material": "Pm-3m HfRu(111) on Pnma ZrPtGe(001)", "family": "joints between two conductors", "design": {"substrate": "ZrPtGe", "film": "HfRu", "fit": 1}, "method": "One abrupt interface between two stoichiometric slabs in vacuum, at 0 K, with the film strained to the substrate. Indices are on the axes of each space group's standard setting. Each crystal was relaxed beforehand in r²SCAN+rVV10 in VASP. The learned potential PET-MAD ranked its faces and endings, and with D3 chose the arrangement, and but for magnetic metals and some other magnets set the film's thinning and inner displacements and each slab's far face, which DFT holds as they are. r²SCAN+rVV10 in our DFT code (PAW, 480 eV, dipole correction) relaxed up to 6 Å on each side of the interface, and the same atoms of each slab alone, for up to three pairs of endings. The values are those of the pair with the highest work of separation less the cost of its two cuts, which is the potential's less what the bare slabs gain in DFT.", "check_against_measurements": {"summary": "The works were compared with published values for 30 pairs. The 6 pairs of solid elements, whose values rest on estimated surface energies, were 0.27 J/m² off (root mean square), but the 24 of a metal on a carbide, nitride or boride, mostly measured as liquid drops and then raised by 28% (the median by which the solid metals' calculated surface energies exceed their liquids' measured surface tensions), were 1.3 J/m² too high on average, and their differences hardly beat predicting none (1.15 against 1.26 J/m²). The work functions of 41 faces, nearly all of elements, were 0.31 eV off, and 0.11 eV too low on average. Works between other compounds, and the distance, are unchecked. About a fifth of the library was added after this comparison: most of its magnets, ordered alloys and semimetals, every crystal of over 24 atoms, and those with Pr, Nd or a noble gas.", "properties": {"work of separation": {"bar": "missed, with an error in a change of 1.18 J/m², against a bar of 0.45 and 1.44 for predicting no change", "least_change_taken_as_resolved": "1.45 J/m²"}, "contact potential": {"bar": "missed, with an error in a change of 0.41 eV, against a bar of 0.30 and 0.82 for predicting no change", "least_change_taken_as_resolved": "0.45 eV"}}}, "warnings": ["Nothing tests how far the two crystals would react in time, or whether this interface could be grown. Other faces, endings or oxygen contents can give very different values."], "caution": "Some of these results are doubtful; see the notes after them.", "substrate": {"formula": "ZrPtGe", "space_group": "Pnma", "lattice_lengths_A": [6.677, 3.977, 7.685], "face": "(001)", "cells_in_the_ending": 1, "outer_planes_before_relaxing": "Pt, Ge at 0.4 Å, Zr at 0.9 Å, Zr at 1.9 Å", "on_the_relaxed_bare_face": "each element's outermost atom lies at a depth of 0.0 Å for Ge, 0.0 Å for Pt and 0.6 Å for Zr", "bare_work_function_eV": 4.52}, "film": {"formula": "HfRu", "space_group": "Pm-3m", "lattice_lengths_A": [3.219, 3.219, 3.219], "face": "(111)", "cells_in_the_ending": 1, "outer_planes_before_relaxing": "Ru, Hf at 0.9 Å, Ru at 1.9 Å, Hf at 2.8 Å", "on_the_relaxed_bare_face": "each element's outermost atom lies at a depth of 0.0 Å for Ru and 0.7 Å for Hf", "note": "The lattice lengths are the unstrained crystal's, and the bare levels the strained film's.", "bare_work_function_eV": 4.18}, "fit": "3 cells of HfRu(111) on 2 of ZrPtGe(001), with [11-2] along [1-10], in 53.1 Å² and 78 atoms; the film is strained by +0.9% and −2.2% in the plane and +0.9% along its normal", "values": {"work_of_separation_J_per_m2": 4.25, "shortest_distance_across_A": 2.49, "contact_potential_eV": -0.34}, "standard_errors": {"work_of_separation_J_per_m2": 0.05, "contact_potential_eV": 0.11, "shortest_distance_across_A": 0.04}, "definitions": {"work_of_separation_J_per_m2": "The energy to part the interface into two relaxed slabs, with the film still strained.", "shortest_distance_across_A": "The shortest distance between an atom of the substrate and one of the film.", "contact_potential_eV": "The film's work function less the substrate's, on the bare faces that join.", "standard_errors": "Rough allowances for tied endings, a field in a slab, charge in r²SCAN's bands or a semimetal's gap on the k-mesh. They aren't statistical, and leave out the method's own error."}, "search": ["the learned potential PET-MAD, with D3's dispersion, relaxed 48 placings of 6 pairs of endings, and has a work of separation of 4.37 J/m² for this one", "ZrPtGe ends, before relaxing and in one cell of its face, in Pt, Ge at 0.4 Å, Zr at 0.9 Å, Zr at 1.9 Å", "HfRu ends, before relaxing and in one cell of its face, in Ru, Hf at 0.9 Å, Ru at 1.9 Å, Hf at 2.8 Å"], "other_endings": ["in the same DFT with ZrPtGe ending in Pt, Pt at 1.0 Å, Ge at 1.4 Å, Zr at 1.9 Å, which ranks 0.13 J/m² behind: contact potential −0.56 eV and work of separation 4.16 J/m², with a bare work function of 4.73 eV for ZrPtGe and Ru–Ge nearest across (its joined cell's furthest atom, of Zr, moved 1.73 Å; less sure, for a rearranged joined cell and the start of a reaction or of mixing)", "in the same DFT with ZrPtGe ending in Pt, Pt at 1.0 Å, Ge at 1.4 Å, Zr at 1.9 Å and HfRu ending in Hf, Ru at 0.9 Å, Hf at 1.9 Å, Ru at 2.8 Å, which ranks 0.29 J/m² behind: contact potential −1.49 eV and work of separation 3.98 J/m², with a bare work function of 4.73 eV for ZrPtGe, a bare work function of 3.25 eV for HfRu and Ru–Pt nearest across (its joined cell's furthest atom, of Pt, moved 1.98 Å; less sure, for a rearranged joined cell and the start of a reaction or of mixing)", "another pair of endings ties with the first, in this ranking or in the potential's alone, so its values could have come first"], "bonding": "shortest distance across 2.49 Å (Ru–Ge, the film's atom first); contacts within 1.17 times their covalent radii and 0.7 Å of both atoms' shortest: Ru–Ge 9.4 per nm² at 2.49–2.80 Å, Ru–Zr 5.6 per nm² at 2.65–3.15 Å, Hf–Pt 3.8 per nm² at 2.69–2.70 Å, Ru–Pt 7.5 per nm² at 2.71–2.88 Å, Hf–Ge 7.5 per nm² at 2.79–3.15 Å, Hf–Zr 1.9 per nm² at 3.26 Å", "structure": {"cell_A": [[3.977, 6.677, 0.0], [-3.977, 6.677, 0.0], [0.0, 0.0, 38.4]], "symbols": "Pt Ge Zr Zr Ge Pt Pt Ge Zr Zr Ge Pt Pt Ge Zr Zr Ge Pt Pt Ge Zr Zr Ge Pt Pt Ge Zr Zr Ge Pt Pt Ge Zr Zr Ge Pt Hf Ru Hf Ru Hf Ru Hf Ru Hf Ru Hf Ru Hf Ru Hf Ru Hf Ru Hf Ru Hf Ru Hf Ru Hf Ru Hf Ru Hf Ru Hf Ru Hf Ru Hf Ru Hf Ru Hf Ru Hf Ru", "substrate_atoms": 36, "positions_from_the_learned_potential_A": [[0.99, 5.77, 7.46], [0.99, 1.69, 7.47], [-1.0, 10.18, 8.13], [-1.0, 6.96, 9.02], [0.99, 4.92, 9.72], [0.99, 2.35, 10.05], [-0.99, 10.96, 11.06], [-0.99, 8.38, 11.48], [0.99, 6.5, 11.96], [0.99, 3.16, 13.0], [2.95, 5.02, 13.5], [-0.99, 7.62, 13.85], [1.03, 5.65, 15.02], [-2.98, 8.22, 15.22], [-1.17, 10.17, 15.97], [-0.92, 6.77, 16.64], [0.84, 5.3, 18.22], [-2.89, 8.33, 17.71], [-2.98, 5.77, 7.46], [0.99, 8.36, 7.47], [-1.0, 3.51, 8.13], [2.98, 6.96, 9.02], [0.99, 11.6, 9.72], [0.99, 9.03, 10.05], [-0.99, 4.28, 11.06], [-0.99, 1.7, 11.48], [-2.98, 6.5, 11.96], [1.0, 9.85, 12.98], [-0.96, 5.02, 13.52], [2.95, 7.64, 13.87], [-3.0, 5.65, 14.83], [0.97, 8.4, 15.24], [-0.78, 3.49, 16.0], [2.89, 6.83, 16.71], [1.02, 11.52, 17.2], [1.11, 9.07, 17.61], [-1.75, 5.44, 30.94], [-0.45, 12.11, 30.0], [-3.11, 7.66, 29.23], [-1.79, 5.44, 28.24], [-0.47, 12.11, 27.3], [-3.13, 7.66, 26.34], [-1.82, 5.44, 25.4], [-0.49, 12.11, 24.46], [-3.16, 7.67, 23.5], [-1.84, 5.44, 22.59], [-0.51, 12.1, 21.63], [-3.18, 7.66, 20.67], [-1.91, 5.46, 19.67], [-0.7, 12.1, 18.89], [2.22, 7.66, 30.94], [-0.45, 7.66, 30.0], [0.87, 9.89, 29.23], [2.19, 7.66, 28.24], [-0.47, 7.66, 27.3], [0.85, 9.89, 26.34], [2.16, 7.66, 25.4], [-0.49, 7.66, 24.46], [0.83, 9.89, 23.5], [2.15, 7.66, 22.59], [-0.51, 7.66, 21.66], [0.8, 9.89, 20.71], [2.15, 7.67, 19.74], [-0.49, 7.52, 19.09], [-1.75, 9.89, 30.94], [-0.45, 3.21, 30.0], [0.87, 5.44, 29.23], [-1.79, 9.89, 28.24], [-0.47, 3.21, 27.3], [0.85, 5.44, 26.34], [-1.82, 9.89, 25.4], [-0.49, 3.21, 24.46], [0.83, 5.43, 23.52], [-1.83, 9.88, 22.58], [-0.51, 3.23, 21.61], [0.81, 5.43, 20.79], [-1.82, 9.86, 19.67], [-0.58, 3.34, 18.97]], "relaxed_positions_A": [[0.99, 5.77, 7.46], [0.99, 1.69, 7.47], [-1.0, 10.18, 8.13], [-1.0, 6.96, 9.02], [0.99, 4.92, 9.72], [0.99, 2.35, 10.05], [-0.99, 10.96, 11.06], [-0.99, 8.38, 11.48], [0.99, 6.5, 11.96], [0.99, 3.17, 12.99], [2.96, 5.03, 13.49], [-1.0, 7.63, 13.86], [1.02, 5.65, 15.05], [-2.99, 8.19, 15.2], [-1.19, 10.2, 15.97], [-0.96, 6.74, 16.69], [0.87, 5.31, 18.29], [-2.75, 8.56, 17.63], [-2.98, 5.77, 7.46], [0.99, 8.36, 7.47], [-1.0, 3.51, 8.13], [2.98, 6.96, 9.02], [0.99, 11.6, 9.72], [0.99, 9.03, 10.05], [-0.99, 4.28, 11.06], [-0.99, 1.7, 11.48], [-2.98, 6.5, 11.96], [1.0, 9.84, 12.99], [-0.98, 5.05, 13.5], [2.92, 7.64, 13.88], [-3.01, 5.6, 14.92], [0.94, 8.38, 15.27], [-0.81, 3.47, 15.89], [2.95, 6.87, 16.76], [1.03, 11.43, 17.29], [1.22, 8.98, 17.64], [-1.74, 5.47, 31.02], [-0.44, 12.15, 30.08], [-3.1, 7.7, 29.31], [-1.78, 5.47, 28.32], [-0.46, 12.15, 27.38], [-3.12, 7.7, 26.43], [-1.8, 5.47, 25.48], [-0.48, 12.15, 24.54], [-3.15, 7.7, 23.58], [-1.83, 5.48, 22.69], [-0.5, 12.13, 21.72], [-3.19, 7.69, 20.84], [-1.9, 5.51, 19.76], [-0.67, 12.12, 18.97], [2.24, 7.7, 31.02], [-0.44, 7.7, 30.08], [0.88, 9.92, 29.31], [2.2, 7.7, 28.32], [-0.46, 7.7, 27.38], [0.86, 9.92, 26.43], [2.17, 7.7, 25.48], [-0.48, 7.7, 24.54], [0.84, 9.92, 23.58], [2.15, 7.69, 22.69], [-0.51, 7.7, 21.74], [0.81, 9.93, 20.85], [2.15, 7.69, 19.82], [-0.52, 7.58, 19.17], [-1.74, 9.92, 31.02], [-0.44, 3.25, 30.08], [0.88, 5.47, 29.31], [-1.78, 9.92, 28.32], [-0.46, 3.25, 27.38], [0.86, 5.47, 26.43], [-1.8, 9.92, 25.48], [-0.48, 3.25, 24.54], [0.83, 5.47, 23.6], [-1.83, 9.92, 22.69], [-0.52, 3.26, 21.68], [0.83, 5.47, 20.89], [-1.83, 9.89, 19.78], [-0.59, 3.38, 19.04]], "largest_force_eV_per_A": 0.07}, "notes_on_the_results": {"warnings": ["The crystals have begun to react or mix, and the values include that. These atoms have lost at least half of their shortest bonds to their own crystal, and are bonded to the other: 1 Ge of ZrPtGe (from Zr to Ru) and 1 Pt of ZrPtGe (from Ge to Hf)."]}, "run_times": ["structure search with the learned potential PET-MAD and D3 (78 atoms): 205 s on 16 vCPUs (AMD EPYC).", "r²SCAN+rVV10 relaxation of a slab in our DFT code, 7 runs (36 to 78 atoms): 28 to 231 s each on 16 vCPUs (AMD EPYC, Intel Xeon).", "r²SCAN+rVV10 single point of a slab in our DFT code, 7 runs (36 to 78 atoms): 45 to 865 s each on 16 vCPUs (AMD EPYC, Intel Xeon)."]}